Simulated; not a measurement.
{"formula": "Rb3CaGe2Cl9", "space_group": "P-3m1", "property": "band gap", "method": {"name": "HSE06, without phonons or spin–orbit coupling, but for the values that name the coupling", "program": "dft", "known_error": "In our tests on 31 oxides and halides of Zn, Cd, Ga, In, Ge, Sn or Sb, HSE06's gap was nearly always narrower than the measured one, by 0.55 eV on average."}, "values": {"band_gap_eV": 3.26, "gap_type": "direct", "valence_top_at": "Γ", "conduction_bottom_at": "Γ", "least_direct_gap_eV": 3.26, "band_gap_with_spin_orbit_eV": 3.22}, "structure": {"cell": {"a": 7.425, "c": 9.098}, "sites": [["Rb", "1a", 0, 0, 0], ["Rb", "2d", "1/3", "2/3", 0.33], ["Ca", "1b", 0, 0, 0.5], ["Ge", "2d", "1/3", "2/3", 0.8378], ["Cl", "3e", 0.5, 0, 0], ["Cl", "6i", 0.1688, 0.8312, 0.6698]], "relaxed_in": "r²SCAN+rVV10", "starting_structure": "a calculated one from the Alexandria database"}, "ground_state": {"method": "r²SCAN+rVV10", "program": "dft", "energy_above_hull_meV_per_atom": 55, "band_gap_eV": 2.74, "magnetic_order": "none"}, "notes_on_the_results": {"notes": ["The gap with spin–orbit coupling is HSE06's, less the 0.04 eV that the coupling takes from the gap in r²SCAN on this structure."]}, "run_times": {"this_property": ["HSE06 single point with band energies (15 atoms, 18 k-points, bands at 1 k-point): 15 s on 16 vCPUs (Intel Xeon).", "r²SCAN single point, 2 runs (15 atoms): 13 s (18 k-points) and 16 s (100 k-points) on 4 vCPUs (Intel Xeon).", "r²SCAN single point with band energies, 2 runs (15 atoms, 18 k-points): 12 s (bands at 3 k-points) and 24 s (bands at 24 k-points) on 4 vCPUs (Intel Xeon).", "r²SCAN+SOC single point with band energies (15 atoms, 18 k-points, with a search for the band edges over many further k-points): 19 s on 16 vCPUs (Intel Xeon).", "Together these used 13 vCPU-minutes.", "Of these, the runs added for a study of the band edges with spin–orbit coupling (methods run: r²SCAN, r²SCAN+SOC) used 9.4 vCPU-minutes.", "A calculation may also rest on runs that weren't added for it."]}}